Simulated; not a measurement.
{"formula": "CuPdPuO6", "space_group": "P-1", "property": "orbital make-up of the electronic states", "method": {"name": "r²SCAN+U (U = 3 eV on Cu), with Löwdin's projections of the states", "program": "our DFT code", "known_error": "In our tests on eleven compounds of Cr to Ni, VASP's U, which acts on other orbitals than our DFT code's, gave the d states 1 to 9 points more of the valence edge, in one made the lowest empty state another band's, and moved the d states' centre up by up to 0.4 eV and the anion's p down by up to 0.6 in the five where those were compared, while another choice of orbitals often changes a share by 10 to 60% of itself."}, "notes": ["Our DFT code projects the states on free atoms' orbitals, made orthogonal by Löwdin's method, and our own script averages over energy, so counts and shares are approximate.", "A shell's centre is the mean energy of the middle 80% of its filled states, over all its element's atoms, and its marks are the means around their 10% and 90% points. Its count includes its share of the bonds, so a formally empty shell has one too.", "What a shell has below the lowest energy that is counted, as in the 2s bands of N, O and F, is left out, so its count can be short.", "Energies are from the valence-band top, and states are counted down to −12 eV. A shell may have gaps between its marks, so its centre is a mean and needn't be a level. Weight in a distant band can pull a mark far out, and the centre too.", "The U lowers the filled states of the shell that it acts on and raises the empty ones, so these figures depend on its size.", "In reality the 5f states of Pu are much changed by spin–orbit coupling and by correlation, which are left out, so their figures are only a rough guide.", "The shares of the highest filled and the lowest empty state are means over any states that are degenerate with them. Those within 0.3 eV can differ, since a flatter band nearby can outweigh that state.", "The rest of the states lies in shells that aren't named, such as most elements' outer s, or in no orbital, as between the atoms. Most metals' empty p shells aren't projected on, so their neighbours' counts and shares take in part of that weight.", "The d shell of Pu is wide enough to take in part of the neighbours' states, so its weight in the filled states can be too high.", "The remaining notes are on the crystal's structure and ground state.", "A partly filled 5f shell has several states in r²SCAN, and a calculation can end in one that is up to 0.1 eV per atom above the lowest, with another gap and another ranking of the magnetic orders. An order of the 5f electrons can distort a crystal far more here than it really does: in our tests it strained a cubic one by 3.5%.", "r²SCAN puts the filled 5f levels of plutonium too high and the empty ones too low, so the real gap may be much wider than r²SCAN's, as it was by 1.5 to 2 eV in our tests of three dioxides.", "r²SCAN+U can choose the wrong magnetic order, or give one to a crystal that really has none.", "Where Cu is beyond divalent, the gap and the moments can be false: r²SCAN with a U gave both to LaCuO₃, whose films are paramagnetic metals (Wang et al., arXiv:2504.07369, 2025)."], "caution": "The crystal's structure or ground state is in some doubt; see the notes after the results.", "values": {"filled_shells": {"Cu 3d": {"electrons_per_atom": 9.2, "centre_eV": -3.85, "lower_mark_eV": -5.9, "upper_mark_eV": -2.0}, "Pd 4d": {"electrons_per_atom": 7.9, "centre_eV": -4.54, "lower_mark_eV": -6.6, "upper_mark_eV": -1.4}, "Pu 6d": {"electrons_per_atom": 1.5, "centre_eV": -4.6, "lower_mark_eV": -6.5, "upper_mark_eV": -2.1}, "Pu 5f": {"electrons_per_atom": 4.8, "centre_eV": -2.07, "lower_mark_eV": -4.4, "upper_mark_eV": -0.4}, "O 2p": {"electrons_per_atom": 4.6, "centre_eV": -3.46, "lower_mark_eV": -6.1, "upper_mark_eV": -1.1}}, "shares_within_0.3_eV_of_the_valence_band_top_percent": {"Pu 5f": 55, "O 2p": 36, "Pd 4d": 5, "Cu 3d": 1, "the rest": 3}, "shares_within_0.3_eV_of_the_conduction_band_bottom_percent": {"Pu 5f": 62, "O 2p": 19, "Pd 4d": 9, "Cu 3d": 5, "Pu 6d": 1, "the rest": 4}, "shares_of_the_highest_filled_state_percent": {"Pu 5f": 52, "O 2p": 38, "Pd 4d": 4, "Cu 3d": 2, "the rest": 3}, "shares_of_the_lowest_empty_state_percent": {"Pu 5f": 54, "O 2p": 20, "Pd 4d": 16, "Cu 3d": 5, "Pu 6d": 1, "the rest": 4}, "other_spins_edge_below_the_valence_band_top_eV": 0.36, "other_spins_edge_above_the_conduction_band_bottom_eV": 0.35, "top_and_bottom_have_opposite_spins": false}, "structure": {"cell": {"a": 5.011, "b": 5.332, "c": 9.083, "alpha": 89.14, "beta": 87.87, "gamma": 62.03}, "sites": [["Cu", "1a", 0, 0, 0], ["Cu", "1b", 0, 0, 0.5], ["Pd", "2i", 0.3688, 0.2631, 0.2499], ["Pu", "2i", 0.3057, 0.3883, 0.7498], ["O", "2i", 0.0225, 0.5917, 0.363], ["O", "2i", 0.0364, 0.2854, 0.1233], ["O", "2i", 0.3034, 0.0357, 0.871], ["O", "2i", 0.3228, 0.7142, 0.623], ["O", "2i", 0.34, 0.9657, 0.3713], ["O", "2i", 0.3864, 0.5917, 0.1373]], "relaxed_in": "r²SCAN+U (U = 3 eV on Cu)", "starting_structure": "a calculated one from the Alexandria database"}, "ground_state": {"method": "r²SCAN+U", "program": "our DFT code", "energy_above_hull_meV_per_atom": 108, "magnetic_order": "ferrimagnetic", "kind_of_order_is_decided_in_this_method": false}, "notes_on_the_results": {"notes": ["The remaining notes are on the crystal's structure and ground state.", "The crystal's structure is within 0.1 Å of space group C2/c.", "The crystal's relaxation began in space group P-31c with 18 atoms in the primitive cell, and didn't keep that symmetry.", "The ground state's moments on plutonium are the spins alone, without the orbital moments that spin–orbit coupling brings. The real moments on plutonium, and their order, may be quite different, or they may vanish.", "The magnetic order is undecided, since a start with parallel spins from this structure ends lower.", "Against the structure on which the magnetic orders were first compared, the lowest one's relaxation strains the crystal by up to 3.9% and shifts atoms by up to 0.28 Å.", "Relaxed from the crystal's structure, a start with parallel spins ends as low or lower, so the magnetic order is in doubt.", "The electrons with a U may settle in several states, and this is the lowest that a search found in this cell."]}, "run_times": {"this_property": ["Our DFT code, r²SCAN+U single point with density of states (36 atoms, 96 k-points, 462-point k-mesh for the density of states, spin-polarised): 40 min on 16 vCPUs (Intel Xeon)."]}}